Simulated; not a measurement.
{"formula": "La2Cu3Zn4Al", "space_group": "P-4m2", "property": "Bader charges", "method": {"name": "r²SCAN, with Bader's analysis of the density", "program": "our DFT code", "known_error": "In our tests on over 100 crystals, our DFT code's and VASP's mean charges of an element differed by 0.01 e in the median, and by about 0.3 e at most, in perchlorates, where our DFT code's match a calculation with all the electrons."}, "notes": ["Sites are numbered by element in the order of the structure's list, and are given only where an element's atoms differ by 0.05 e or more.", "A Bader charge is not an oxidation state: in a salt it's usually smaller, and in an alloy it also counts how the atoms share the space.", "Our own script averages the atoms' charges, and gives any maximum of the density on a bond between two like atoms of a non-metal or metalloid to those atoms.", "Electrons between the atoms, as in an electride, count as an atom's unless the density has a maximum there."], "structure": {"cell": {"a": 4.183, "c": 10.632}, "sites": [["La", "2g", 0, 0.5, 0.2548], ["Cu", "1a", 0, 0, 0], ["Cu", "2g", 0, 0.5, 0.6292], ["Zn", "1c", 0.5, 0.5, 0.5], ["Zn", "1d", 0, 0, 0.5], ["Zn", "2g", 0, 0.5, 0.865], ["Al", "1b", 0.5, 0.5, 0]], "relaxed_in": "r²SCAN", "starting_structure": "a calculated one from the Alexandria database"}, "values": {"mean_charges_e": {"La": 1.5, "Cu": -0.59, "Zn": -0.51, "Al": 0.81}, "charges_of_unlike_sites_e": {"Cu1": -0.49, "Cu2": -0.64, "Zn1": -0.16, "Zn2": -0.16, "Zn3": -0.87}, "mean_basin_volumes_Å3": {"La": 22.5, "Cu": 17.8, "Zn": 18.5, "Al": 13.8}}, "ground_state": {"method": "r²SCAN", "program": "our DFT code", "energy_above_hull_meV_per_atom": 70, "magnetic_order": "none"}, "run_times": {"this_property": ["Our DFT code, r²SCAN single point with Bader charges (10 atoms, 486 k-points): 46 s on 4 vCPUs (AMD EPYC)."]}}